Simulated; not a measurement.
{"material": "amorphous In₆₆Al₂₀Zn₁₄ oxide", "family": "amorphous oxide semiconductors", "design": {"base": "In", "second": "Zn", "second_percent": 14, "third": "Al", "third_percent": 20, "fourth": null, "fourth_percent": 0}, "nominal_atomic_percent": {"Al": 8.23, "In": 27.16, "O": 58.85, "Zn": 5.76}, "method": "One cell of this glass, which learned potentials quenched from the melt and DFT then relaxed. One cell's values scatter about the glass's. Springs kept the hot anions from pairing. So fast a quench leaves more disorder than a real glass has, and the composition may really crystallise or unmix. VASP then calculated the cells in r²SCAN+rVV10 at one k-point, without spin. A cell counts as relaxed if no force is over 0.15 eV/Å. A learned potential proposes how the ions follow a strain or a field, and directions in which it slides are pinned. That can leave one cell's modulus a fifth too high. The moduli are Voigt's averages, an upper bound. Neighbours are counted within 1.32 times the cation's usual distance to its three nearest anions, and their means are over the cations. The mean bond length averages each kind of bond's median. The formation energy is from the elements' crystals and molecules, whose runs had their own cutoff and k-meshes, with no correction. The electrons' responses are plain r²SCAN's. ε∞ is from our DFT code, by perturbation theory on a 3×3×3 mesh, with the cells as VASP had relaxed them. The ions' part of κ is VASP's, with Born charges from a finite field at one k-point. The spectrum is VASP's, of independent electrons on a 3×3×3 mesh, with the empty bands raised by HSE06's shift. Tauc's line is fitted where α is 30,000 to 200,000 per cm, and no gap is given where it ends well below the cells' lowest transitions. The index is at 633 nm, from our DFT code's ε∞, with that spectrum's dispersion.", "check_against_measurements": {"summary": "Against measurements on dense films and bulk glasses of oxides and oxynitrides, this method's mean error, and its root-mean-square error in a change, were: density 1% low and 5% (45 cases); Young's modulus 18% low and 21% (29 cases); index 1% high and 3% (34 cases); dielectric constant κ 3% low and 37% (76 cases); Tauc gap 13% low and 23% (31 cases, and 1 with no value). Over amorphous materials of all sorts, they were 1% high and 2% for 50 bond lengths, and 1% high and 13% for 53 coordination numbers. No formation energy or thermal conductivity was compared. Those cases had ε∞ from VASP's finite field at one k-point, so the index and κ with our DFT code's ε∞ haven't been compared with measurements.", "properties": {"density": {"bar": "met", "least_change_taken_as_resolved": "12%"}, "Young's modulus": {"bar": "missed, with an error in a change of 21% (23% among films), against a bar of 11% and 64% for predicting no change", "least_change_taken_as_resolved": "26%"}, "refractive index": {"bar": "missed, with an error in a change of 4.1% among films, against a bar of 3.5% and 19% for predicting no change", "least_change_taken_as_resolved": "7%"}, "dielectric constant κ": {"bar": "missed, with an error in a change of 37% (45% among films), against a bar of 15% and 90% for predicting no change", "least_change_taken_as_resolved": "57%"}, "mean bond length": {"bar": "missed, with an error in a change of 2.7% among films, against a bar of 2% and 22% for predicting no change", "least_change_taken_as_resolved": "4%"}, "mean coordination number": {"bar": "missed, with an error in a change of 13% (15% among films), against a bar of 10% and 69% for predicting no change", "least_change_taken_as_resolved": "17%"}}}, "atoms_in_the_cell": {"Al": 8, "In": 28, "O": 60, "Zn": 6}, "density_g_per_cm3": 6.288, "youngs_modulus_gpa": 122.308, "mean_coordination": 5.429, "mean_bond_length_angstrom": 2.087, "formation_energy_ev_per_atom": -2.039, "static_dielectric_constant": 16.104, "refractive_index": 2.115, "bulk_modulus_gpa": 115.78, "shear_modulus_gpa": 46.191, "electronic_dielectric_constant": 4.245, "hse06_gap_between_levels_at_gamma_ev": 2.318, "failures": [], "structure_from_the_learned_potential": {"cubic_cell_side_angstrom": 10.836, "positions_angstrom": {"Al": [[4.043, 9.537, 2.825], [1.799, 7.501, 3.378], [7.918, 2.822, 5.02], [5.55, 0.755, 5.208], [8.145, 7.24, 6.797], [8.887, 6.677, 9.388], [0.637, 6.742, 0.453], [2.224, 2.415, 9.245]], "In": [[0.902, 9.709, 5.187], [6.563, 9.998, 8.358], [10.117, 4.236, 2.666], [7.077, 0.354, 2.635], [8.505, 10.628, 5.696], [2.785, 4.406, 4.715], [0.469, 2.227, 6.133], [10.288, 0.911, 2.886], [2.238, 3.545, 1.345], [5.215, 3.144, 2.765], [10.496, 3.673, 10.33], [3.307, 10.744, 7.69], [3.615, 8.009, 10.122], [9.28, 9.674, 0.207], [10.092, 0.708, 8.723], [6.366, 8.174, 1.02], [0.198, 5.735, 5.774], [4.519, 0.509, 0.25], [8.26, 4.023, 7.915], [7.677, 2.28, 10.836], [5.535, 2.319, 7.778], [4.538, 6.237, 2.584], [9.939, 8.244, 2.839], [2.663, 5.1, 8.087], [0.556, 8.203, 8.468], [5.741, 8.629, 5.354], [7.736, 5.962, 4.007], [1.488, 0.001, 0.284]], "O": [[9.289, 6.267, 2.595], [4.252, 4.434, 1.191], [1.833, 9.254, 7.001], [5.967, 1.886, 1.267], [1.706, 7.212, 9.96], [1.071, 0.934, 4.505], [1.672, 3.961, 6.48], [7.49, 8.923, 6.728], [0.93, 7.667, 1.887], [4.241, 6.052, 9.33], [4.155, 7.853, 1.249], [10.831, 10.176, 1.625], [6.593, 6.311, 2.21], [2.644, 5.999, 3.359], [4.304, 1.294, 6.378], [8.601, 0.882, 1.319], [4.951, 8.138, 3.574], [0.529, 7.533, 4.601], [1.569, 4.032, 9.522], [3.776, 5.821, 6.327], [3.036, 10.04, 9.811], [9.856, 9.769, 4.237], [9.09, 6.284, 5.67], [2.504, 9.035, 3.818], [7.479, 6.126, 8.025], [4.986, 4.725, 4.097], [0.125, 9.863, 9.675], [6.646, 6.762, 5.581], [6.767, 10.274, 4.499], [1.784, 1.402, 7.824], [10.271, 0.29, 6.714], [7.448, 6.76, 10.508], [0.397, 2.551, 1.958], [9.949, 7.403, 10.673], [9.025, 2.457, 9.189], [0.666, 5.03, 0.985], [3.014, 10.736, 1.773], [4.38, 0.063, 4.022], [4.533, 9.011, 7.02], [8.229, 10.595, 9.493], [2.99, 1.985, 0.012], [9.323, 3.107, 6.269], [5.19, 0.616, 9.066], [5.559, 10.058, 1.63], [9.419, 7.745, 8.037], [6.305, 2.062, 4.229], [8.759, 1.39, 4.232], [9.651, 5.12, 9.063], [5.698, 8.567, 9.725], [6.504, 3.45, 9.424], [8.164, 8.976, 1.836], [3.822, 3.293, 8.62], [0.555, 4.335, 4.279], [1.39, 6.633, 7.267], [6.732, 3.651, 6.419], [6.825, 0.768, 6.728], [3.124, 2.874, 3.216], [8.823, 3.898, 0.869], [8.193, 3.997, 3.727], [0.583, 1.677, 10.104]], "Zn": [[6.023, 6.663, 9.095], [4.778, 4.203, 10.152], [8.06, 5.633, 1.075], [5.559, 5.157, 5.959], [2.758, 0.985, 3.538], [3.081, 7.668, 6.595]]}}, "structure_relaxed_by_dft": {"cubic_cell_side_angstrom": 10.809, "positions_angstrom": {"Al": [[4.032, 9.477, 2.791], [1.792, 7.461, 3.384], [7.893, 2.825, 5.004], [5.528, 0.755, 5.181], [8.125, 7.228, 6.788], [8.866, 6.67, 9.378], [0.637, 6.72, 0.452], [2.224, 2.42, 9.223]], "In": [[0.884, 9.681, 5.178], [6.526, 9.979, 8.34], [10.079, 4.217, 2.664], [7.052, 0.34, 2.62], [8.481, 10.603, 5.687], [2.806, 4.364, 4.715], [0.457, 2.254, 6.055], [10.259, 0.901, 2.87], [2.241, 3.536, 1.352], [5.239, 3.155, 2.749], [10.473, 3.661, 10.316], [3.281, 10.733, 7.662], [3.599, 8.004, 10.113], [9.238, 9.663, 0.191], [10.114, 0.723, 8.67], [6.351, 8.144, 1.026], [0.197, 5.7, 5.761], [4.51, 0.517, 0.247], [8.243, 4.029, 7.896], [7.664, 2.219, 10.76], [5.518, 2.323, 7.748], [4.511, 6.219, 2.586], [9.917, 8.225, 2.797], [2.668, 5.109, 8.081], [0.554, 8.184, 8.445], [5.723, 8.614, 5.348], [7.711, 5.974, 3.989], [1.474, 10.798, 0.287]], "O": [[9.262, 6.246, 2.579], [4.249, 4.447, 1.197], [1.831, 9.24, 6.981], [5.963, 1.885, 1.248], [1.706, 7.189, 9.936], [1.071, 0.916, 4.475], [1.704, 3.945, 6.473], [7.475, 8.911, 6.727], [0.948, 7.641, 1.883], [4.226, 6.047, 9.337], [4.092, 7.874, 1.291], [10.795, 10.122, 1.625], [6.561, 6.271, 2.19], [2.617, 5.948, 3.366], [4.271, 1.302, 6.34], [8.589, 0.865, 1.312], [4.978, 8.104, 3.557], [0.519, 7.496, 4.598], [1.564, 4.037, 9.501], [3.781, 5.84, 6.326], [3.013, 10.021, 9.775], [9.808, 9.722, 4.228], [9.064, 6.253, 5.667], [2.521, 8.98, 3.84], [7.465, 6.112, 8.014], [4.973, 4.714, 4.103], [0.11, 9.844, 9.644], [6.64, 6.761, 5.581], [6.759, 10.246, 4.489], [1.753, 1.412, 7.804], [10.266, 0.274, 6.667], [7.431, 6.748, 10.489], [0.4, 2.537, 1.949], [9.927, 7.404, 10.657], [9.035, 2.459, 9.136], [0.662, 5.015, 1.004], [2.999, 10.693, 1.763], [4.381, 0.036, 3.997], [4.538, 9.016, 7.026], [8.182, 10.631, 9.473], [3.015, 2.011, 0.013], [9.301, 3.118, 6.251], [5.169, 0.634, 9.041], [5.544, 10.03, 1.609], [9.385, 7.743, 8.03], [6.296, 2.052, 4.206], [8.762, 1.403, 4.239], [9.636, 5.119, 9.058], [5.681, 8.553, 9.723], [6.505, 3.441, 9.389], [8.129, 8.96, 1.834], [3.817, 3.295, 8.59], [0.531, 4.239, 4.3], [1.371, 6.611, 7.256], [6.721, 3.642, 6.395], [6.792, 0.775, 6.704], [3.146, 2.854, 3.202], [8.786, 3.844, 0.867], [8.143, 3.999, 3.707], [0.603, 1.673, 10.097]], "Zn": [[6.001, 6.647, 9.071], [4.778, 4.182, 10.138], [8.004, 5.565, 1.059], [5.556, 5.16, 5.965], [2.76, 0.967, 3.518], [3.062, 7.667, 6.568]]}}, "run_times": ["r²SCAN response to a field in our DFT code, 4 runs (102 atoms): 26 to 33 s each on one H100."]}